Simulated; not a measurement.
{"formula": "Eu(H2PO4)2", "space_group": "P1", "property": "electric field gradients and quadrupole couplings", "method": {"name": "r²SCAN+rVV10", "program": "dft", "known_error": "In our tests on 74 crystals, none a known magnet or with a U, 83 quadrupole couplings lay typically 10% from the measured ones, but small ones can be far off, and in four salts with nearly degenerate d orbitals Fe's Mössbauer splittings were mostly 1.6 to 3 times too large."}, "notes": ["The gradients are for atoms at rest. Vzz is the tensor's principal value of largest size. A coupling is the size of eQVzz/h, for the isotope's tabulated quadrupole moment Q (Stone, IAEA, INDC(NDS)-0833, 2021). A site's number counts its element's sites in the structure's order.", "Spin–orbit coupling is left out, which can move the gradients at and beside Eu. In our tests it moved some heavy elements' by next to nothing, and Bi's in Bi₂Se₃ by over half.", "We haven't compared a gradient at Eu with measurement, so the known error doesn't cover it.", "The gradients are those of the magnetic state, whose order, uneven filling of the orbitals or slight distortion can give a site a gradient or an asymmetry that the structure's symmetry forbids. Where it makes a site's atoms differ, the largest is given. An NQR line leaves out the hyperfine field of that order, which would split it.", "Our tests had no ²H. Where water or a CH₃, NH₃ or NH₄ group turns, a measured coupling is an average, and can be far smaller.", "The remaining notes are on the crystal's structure and ground state.", "r²SCAN can make the volume of a compound of divalent Eu 5% too small.", "r²SCAN puts europium's filled 4f states too high, so the real gap may be much wider than r²SCAN's.", "r²SCAN+rVV10 can choose the wrong magnetic order, or give one to a crystal that really has none."], "caution": "Some of these results are doubtful; see the notes after them.", "structure": {"cell": {"a": 5.741, "b": 7.611, "c": 8.21, "alpha": 108.58, "beta": 109.41, "gamma": 94.49}, "sites": [["Eu", "1a", 0, 0, 0], ["Eu", "1a", 0.3605, 0.6058, 0.8332], ["H", "1a", 0.0382, 0.1703, 0.6465], ["H", "1a", 0.2023, 0.8248, 0.435], ["H", "1a", 0.3306, 0.4352, 0.1917], ["H", "1a", 0.4243, 0.2848, 0.4238], ["H", "1a", 0.6059, 0.9788, 0.4863], ["H", "1a", 0.6954, 0.3235, 0.9261], ["H", "1a", 0.7722, 0.6213, 0.3487], ["H", "1a", 0.9392, 0.3194, 0.4101], ["P", "1a", 0.0179, 0.5706, 0.1201], ["P", "1a", 0.3559, 0.0397, 0.7256], ["P", "1a", 0.6751, 0.0482, 0.2674], ["P", "1a", 0.6895, 0.5555, 0.5661], ["O", "1a", 0.0247, 0.6554, 0.3161], ["O", "1a", 0.1357, 0.7071, 0.0574], ["O", "1a", 0.1549, 0.3936, 0.1015], ["O", "1a", 0.2143, 0.2137, 0.7358], ["O", "1a", 0.2279, 0.8994, 0.7787], ["O", "1a", 0.338, 0.9507, 0.5208], ["O", "1a", 0.4385, 0.1279, 0.2402], ["O", "1a", 0.4517, 0.4056, 0.5301], ["O", "1a", 0.6177, 0.5894, 0.3758], ["O", "1a", 0.6298, 0.1308, 0.8481], ["O", "1a", 0.6718, 0.8787, 0.1099], ["O", "1a", 0.6916, 0.7252, 0.7232], ["O", "1a", 0.7398, 0.474, 0.9839], ["O", "1a", 0.7551, 0.0146, 0.4588], ["O", "1a", 0.9107, 0.1993, 0.3026], ["O", "1a", 0.9249, 0.4737, 0.5961]], "relaxed_in": "r²SCAN+rVV10", "starting_structure": "a guess, made by putting other elements into another crystal's structure, and relaxing or resizing it with learned potentials"}, "values": {"sites": {"Eu1": {"Vzz_1e21_V_per_m2": -11.1, "asymmetry": 0.9, "isotope": "151Eu", "quadrupole_coupling_size_MHz": 242, "highest_NQR_line_MHz": 64.9}, "Eu2": {"Vzz_1e21_V_per_m2": -10.9, "asymmetry": 0.98, "isotope": "151Eu", "quadrupole_coupling_size_MHz": 238, "highest_NQR_line_MHz": 63.3}, "H1": {"Vzz_1e21_V_per_m2": 3.36, "asymmetry": 0.09, "isotope": "2H", "quadrupole_coupling_size_MHz": 0.232, "highest_NQR_line_MHz": 0.179}, "H2": {"Vzz_1e21_V_per_m2": 1.51, "asymmetry": 0.23, "isotope": "2H", "quadrupole_coupling_size_MHz": 0.104, "highest_NQR_line_MHz": 0.084}, "H3": {"Vzz_1e21_V_per_m2": 3.34, "asymmetry": 0.09, "isotope": "2H", "quadrupole_coupling_size_MHz": 0.231, "highest_NQR_line_MHz": 0.178}, "H4": {"Vzz_1e21_V_per_m2": 2.65, "asymmetry": 0.1, "isotope": "2H", "quadrupole_coupling_size_MHz": 0.183, "highest_NQR_line_MHz": 0.142}, "H5": {"Vzz_1e21_V_per_m2": 2.93, "asymmetry": 0.12, "isotope": "2H", "quadrupole_coupling_size_MHz": 0.203, "highest_NQR_line_MHz": 0.158}, "H6": {"Vzz_1e21_V_per_m2": 1.39, "asymmetry": 0.3, "isotope": "2H", "quadrupole_coupling_size_MHz": 0.096, "highest_NQR_line_MHz": 0.08}, "H7": {"Vzz_1e21_V_per_m2": 2.38, "asymmetry": 0.14, "isotope": "2H", "quadrupole_coupling_size_MHz": 0.164, "highest_NQR_line_MHz": 0.129}, "H8": {"Vzz_1e21_V_per_m2": 2.64, "asymmetry": 0.1, "isotope": "2H", "quadrupole_coupling_size_MHz": 0.182, "highest_NQR_line_MHz": 0.141}, "P1": {"Vzz_1e21_V_per_m2": -4.13, "asymmetry": 0.96}, "P2": {"Vzz_1e21_V_per_m2": -3.8, "asymmetry": 0.99}, "P3": {"Vzz_1e21_V_per_m2": -4.65, "asymmetry": 0.62}, "P4": {"Vzz_1e21_V_per_m2": -4.5, "asymmetry": 0.61}, "O1": {"Vzz_1e21_V_per_m2": 8.4, "asymmetry": 0.52, "Vzz_axis": "towards a neighbouring P", "isotope": "17O", "quadrupole_coupling_size_MHz": 5.2, "highest_NQR_line_MHz": 1.49}, "O2": {"Vzz_1e21_V_per_m2": 8.2, "asymmetry": 0.17, "Vzz_axis": "towards a neighbouring P", "isotope": "17O", "quadrupole_coupling_size_MHz": 5.08, "highest_NQR_line_MHz": 1.51}, "O3": {"Vzz_1e21_V_per_m2": -12.2, "asymmetry": 0.96, "Vzz_axis": "at 89° to the line to its nearest atom, an H", "isotope": "17O", "quadrupole_coupling_size_MHz": 7.55, "highest_NQR_line_MHz": 2.01}, "O4": {"Vzz_1e21_V_per_m2": 12.0, "asymmetry": 1.0, "isotope": "17O", "quadrupole_coupling_size_MHz": 7.42, "highest_NQR_line_MHz": 1.96}, "O5": {"Vzz_1e21_V_per_m2": 8.09, "asymmetry": 0.12, "Vzz_axis": "towards a neighbouring P", "isotope": "17O", "quadrupole_coupling_size_MHz": 5.01, "highest_NQR_line_MHz": 1.5}, "O6": {"Vzz_1e21_V_per_m2": 10.3, "asymmetry": 0.85, "Vzz_axis": "at 40° to the line to its nearest atom, an H", "isotope": "17O", "quadrupole_coupling_size_MHz": 6.36, "highest_NQR_line_MHz": 1.73}, "O7": {"Vzz_1e21_V_per_m2": 8.16, "asymmetry": 0.17, "Vzz_axis": "towards a neighbouring P", "isotope": "17O", "quadrupole_coupling_size_MHz": 5.05, "highest_NQR_line_MHz": 1.51}, "O8": {"Vzz_1e21_V_per_m2": 11.0, "asymmetry": 0.93, "Vzz_axis": "at 34° to the line to its nearest atom, an H", "isotope": "17O", "quadrupole_coupling_size_MHz": 6.79, "highest_NQR_line_MHz": 1.81}, "O9": {"Vzz_1e21_V_per_m2": 10.8, "asymmetry": 0.95, "Vzz_axis": "at 36° to the line to its nearest atom, an H", "isotope": "17O", "quadrupole_coupling_size_MHz": 6.7, "highest_NQR_line_MHz": 1.79}, "O10": {"Vzz_1e21_V_per_m2": 8.79, "asymmetry": 0.37, "Vzz_axis": "towards a neighbouring P", "isotope": "17O", "quadrupole_coupling_size_MHz": 5.44, "highest_NQR_line_MHz": 1.59}, "O11": {"Vzz_1e21_V_per_m2": 8.2, "asymmetry": 0.17, "Vzz_axis": "towards a neighbouring P", "isotope": "17O", "quadrupole_coupling_size_MHz": 5.08, "highest_NQR_line_MHz": 1.51}, "O12": {"Vzz_1e21_V_per_m2": 8.16, "asymmetry": 0.15, "Vzz_axis": "towards a neighbouring P", "isotope": "17O", "quadrupole_coupling_size_MHz": 5.05, "highest_NQR_line_MHz": 1.51}, "O13": {"Vzz_1e21_V_per_m2": 10.5, "asymmetry": 0.81, "Vzz_axis": "at 40° to the line to its nearest atom, an H", "isotope": "17O", "quadrupole_coupling_size_MHz": 6.51, "highest_NQR_line_MHz": 1.78}, "O14": {"Vzz_1e21_V_per_m2": 11.3, "asymmetry": 0.98, "isotope": "17O", "quadrupole_coupling_size_MHz": 6.99, "highest_NQR_line_MHz": 1.86}, "O15": {"Vzz_1e21_V_per_m2": 11.0, "asymmetry": 0.92, "Vzz_axis": "at 34° to the line to its nearest atom, an H", "isotope": "17O", "quadrupole_coupling_size_MHz": 6.82, "highest_NQR_line_MHz": 1.83}, "O16": {"Vzz_1e21_V_per_m2": 8.13, "asymmetry": 0.19, "Vzz_axis": "towards a neighbouring P", "isotope": "17O", "quadrupole_coupling_size_MHz": 5.03, "highest_NQR_line_MHz": 1.5}}}, "ground_state": {"method": "r²SCAN+rVV10", "program": "dft", "energy_above_hull_meV_per_atom": 11, "magnetic_order": "ferromagnetic", "kind_of_order_is_decided_in_this_method": false}, "notes_on_the_results": {"notes": ["By Löwdin's projections, O14's p orbital along the axis of Vzz holds 1.47 electrons, and the two across it 1.79 each on average; O3's p orbital along the axis of Vzz holds 1.87 electrons, and the two across it 1.58 each on average; O4's p orbital along the axis of Vzz holds 1.46 electrons, and the two across it 1.79 each on average. These counts move charge from anions to cations, so they compare only between sites with like neighbours, and to about 0.03 electron. In our tests such counts followed large changes of a gradient, but not always those of about 10%.", "Where the asymmetry is near 1, Vzz's sign and axis say little.", "The remaining notes are on the crystal's structure and ground state.", "Going by its formulas, the lowest mixture of competing phases holds more trivalent Eu than the crystal does. r²SCAN binds that ion too weakly, and so puts the crystal too low against that mixture.", "The magnetic order is undecided, since the lowest states are too close to rank with confidence.", "The gap depends on the order: in r²SCAN+rVV10 and on the same k-points, another state, with opposed spins and no net moment, has a gap that is 0.07 eV wider."]}, "run_times": {"this_property": ["r²SCAN+rVV10 single point with electric field gradients (30 atoms, 128 k-points, spin-polarised): 78 s on 16 vCPUs (AMD EPYC).", "r²SCAN+rVV10 single point (30 atoms, 128 k-points, spin-polarised): 79 s on 16 vCPUs (AMD EPYC).", "Together these used 42 vCPU-minutes."]}}